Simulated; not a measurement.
{"material": "amorphous Si₆₆H₃₄ at 1.916 g/cm³", "family": "covalent amorphous films", "design": {"base": "Si", "second": "H", "second_percent": 34, "third": null, "third_percent": 0, "fourth": null, "fourth_percent": 0, "packing": 89}, "nominal_atomic_percent": {"H": 34.0, "Si": 66.0}, "method": "One cell of this glass, which learned potentials quenched from the melt and DFT then relaxed. One cell's values scatter about the glass's. Springs hindered gas molecules from forming while it was hot, and where there is Si they also hinder any O from bonding to C or H. The density is an input. So fast a quench leaves far more dangling bonds than a real film has, and the composition may really crystallise or unmix. VASP then calculated the cells in r²SCAN+rVV10 at one k-point, without spin. A cell counts as relaxed if no force is over 0.15 eV/Å. A learned potential proposes how the ions follow a strain or a field, and directions in which it slides are pinned. That can leave one cell's modulus a fifth too high. The moduli are Voigt's averages, an upper bound. Neighbours are counted within 0.4 Å of the sum of their covalent radii but not across four-membered rings, and their means are over the atoms other than hydrogen. The mean bond length averages each kind of bond's median, and leaves out bonds to hydrogen. The formation energy is from the elements' crystals and molecules, whose runs had their own cutoff and k-meshes, with no correction. The electrons' responses are plain r²SCAN's. The spectrum is of independent electrons on a finer mesh, with the empty bands raised by HSE06's shift. The index is at 633 nm, from ε∞ in a finite field, with that spectrum's dispersion. A defect's absorption can pull a cell's index below √ε∞.", "check_against_measurements": {"summary": "Against measurements on deposited films, at their measured densities, this method's mean error, and its root-mean-square error in a change, were: Young's modulus 15% high and 31% (9 cases, and 4 with no value); index 31% high and 76% (10 cases, and 7 with no value); dielectric constant κ 4% low and 23% (13 cases, and 1 with no value). Over amorphous materials of all sorts, they were 1% high and 2% for 50 bond lengths, and 1% high and 13% for 53 coordination numbers. The index did no better than predicting no change. No formation energy or thermal conductivity was compared.", "properties": {"Young's modulus": {"bar": "missed, with an error in a change of 31%, against a bar of 22% and 143% for predicting no change", "least_change_taken_as_resolved": "37%"}, "dielectric constant κ": {"bar": "missed, with an error in a change of 23%, against a bar of 15% and 40% for predicting no change", "least_change_taken_as_resolved": "27%"}, "mean bond length": {"bar": "missed, with an error in a change of 2.7% among films, against a bar of 2% and 22% for predicting no change", "least_change_taken_as_resolved": "4%"}, "mean coordination number": {"bar": "missed, with an error in a change of 13% (15% among films), against a bar of 10% and 69% for predicting no change", "least_change_taken_as_resolved": "17%"}}, "failed": {"refractive index": "an error in a change of 76%, against a bar of 3.5% and 18% for predicting no change"}}, "atoms_in_the_cell": {"H": 44, "Si": 85}, "density_g_per_cm3": 1.916, "youngs_modulus_gpa": 61.696, "mean_coordination": 3.965, "mean_bond_length_angstrom": 2.347, "formation_energy_ev_per_atom": 0.2, "pressure_gpa": 0.663, "bulk_modulus_gpa": 40.217, "shear_modulus_gpa": 24.791, "failures": [], "structure_from_the_learned_potential": {"cubic_cell_side_angstrom": 12.821, "positions_angstrom": {"H": [[0.783, 5.322, 7.932], [11.074, 3.9, 1.615], [8.801, 2.485, 3.58], [10.119, 4.615, 12.337], [8.582, 7.81, 11.659], [10.558, 8.657, 9.44], [11.475, 8.67, 6.807], [0.366, 10.188, 3.538], [4.682, 7.352, 7.309], [12.762, 0.739, 3.928], [6.67, 4.492, 3.516], [12.023, 10.993, 6.581], [2.353, 10.668, 3.735], [6.336, 0.45, 4.19], [9.878, 11.643, 7.481], [3.047, 6.714, 9.508], [7.472, 1.499, 6.647], [11.938, 1.379, 6.459], [6.208, 7.342, 0.471], [10.427, 6.862, 4.953], [9.056, 9.418, 3.204], [11.979, 0.051, 10.273], [7.406, 0.022, 2.289], [9.243, 6.995, 2.92], [5.026, 0.409, 6.024], [6.315, 11.151, 4.555], [6.297, 10.61, 6.435], [9.38, 4.901, 4.005], [8.373, 5.026, 11.058], [11.831, 4.571, 3.868], [10.08, 10.576, 5.039], [6.138, 11.539, 10.14], [10.427, 3.168, 5.23], [7.813, 5.284, 1.61], [9.074, 7.736, 7.489], [11.874, 4.584, 6.57], [9.547, 0.933, 5.255], [10.261, 3.049, 7.239], [6.228, 3.938, 7.259], [10.023, 6.081, 9.934], [9.414, 5.24, 6.369], [5.074, 4.763, 9.13], [8.705, 4.057, 8.677], [6.976, 7.085, 8.393]], "Si": [[8.534, 12.813, 1.297], [2.328, 5.716, 10.347], [11.272, 3.097, 10.082], [6.97, 8.618, 1.234], [2.356, 10.505, 7.01], [7.89, 1.196, 8.049], [6.732, 1.014, 11.691], [0.203, 6.534, 10.857], [4.423, 6.716, 3.253], [9.196, 11.448, 10.471], [12.633, 7.741, 6.722], [5.354, 0.61, 3.089], [3.022, 2.805, 2.708], [0.389, 5.133, 3.827], [0.106, 10.672, 9.69], [10.527, 12.078, 2.239], [12.627, 1.884, 1.026], [5.48, 3.793, 10.192], [4.041, 0.984, 8.775], [1.866, 4.178, 8.6], [3.003, 6.769, 1.404], [5.507, 10.421, 9.376], [3.721, 5.678, 12.268], [6.981, 4.899, 11.566], [2.423, 11.443, 2.059], [5.756, 5.164, 4.491], [9.076, 6.37, 1.588], [10.804, 2.137, 12.179], [3.562, 11.496, 8.734], [11.633, 11.584, 0.251], [9.528, 2.824, 8.506], [11.634, 1.151, 3.039], [2.438, 1.925, 10.251], [0.533, 7.343, 4.556], [2.585, 0.31, 11.943], [1.736, 3.238, 0.802], [10.735, 5.08, 0.781], [2.733, 9.194, 11.568], [11.039, 9.404, 12.611], [5.027, 9.011, 11.183], [0.893, 12.613, 0.638], [2.981, 0.56, 3.507], [5.69, 6.81, 11.804], [12.289, 9.02, 3.296], [9.978, 2.056, 4.379], [4.772, 11.487, 1.855], [12.708, 8.507, 1.071], [3.232, 10.023, 4.877], [5.213, 2.577, 1.848], [12.581, 6.359, 0.315], [7.603, 7.896, 7.312], [10.272, 10.17, 3.62], [0.495, 2.364, 9.047], [5.311, 10.32, 3.853], [1.244, 5.302, 1.673], [9.017, 8.216, 0.212], [2.87, 7.747, 4.672], [0.294, 11.487, 7.468], [10.864, 0.025, 11.282], [3.32, 6.989, 6.813], [8.6, 11.791, 8.24], [2.092, 1.519, 5.514], [10.856, 9.799, 10.359], [5.161, 3.698, 6.247], [2.233, 11.257, 10.645], [0.402, 0.992, 7.109], [12.106, 5.664, 7.563], [7.623, 11.733, 12.22], [3.638, 3.355, 11.739], [5.908, 10.333, 0.128], [3.116, 4.673, 6.673], [7.021, 10.143, 7.639], [6.24, 8.229, 3.413], [11.336, 5.416, 9.725], [7.198, 6.949, 5.169], [1.768, 8.372, 7.823], [4.62, 1.442, 12.723], [2.069, 3.755, 4.736], [7.09, 3.793, 0.858], [8.535, 2.068, 0.159], [6.151, 1.658, 9.534], [4.214, 1.557, 6.514], [2.169, 9.049, 1.014], [1.096, 8.531, 10.024], [9.276, 5.933, 5.057]]}}, "structure_relaxed_by_dft": {"cubic_cell_side_angstrom": 12.821, "positions_angstrom": {"H": [[0.829, 5.465, 7.861], [10.566, 4.16, 1.757], [8.638, 2.406, 3.425], [9.947, 4.701, 12.311], [8.507, 8.588, 11.876], [10.652, 8.629, 9.449], [11.456, 8.706, 6.859], [0.361, 10.166, 3.544], [4.697, 7.375, 7.26], [12.682, 0.819, 3.955], [6.667, 4.482, 3.546], [12.161, 10.923, 6.537], [2.112, 10.696, 4.094], [6.357, 0.477, 4.073], [9.943, 11.467, 7.491], [3.032, 6.735, 9.59], [7.535, 1.409, 6.59], [11.898, 1.319, 6.419], [5.885, 7.076, 0.551], [10.357, 7.035, 4.976], [9.01, 9.644, 3.669], [11.933, 0.159, 10.114], [7.515, 12.683, 2.323], [9.549, 7.391, 2.816], [5.038, 0.328, 5.941], [6.15, 11.234, 4.667], [6.299, 10.438, 6.473], [9.421, 5.108, 3.81], [8.416, 5.259, 11.143], [11.774, 4.497, 3.957], [10.499, 10.927, 5.058], [6.245, 11.424, 10.22], [10.126, 3.169, 5.173], [7.698, 4.612, 1.867], [9.087, 7.575, 7.576], [11.905, 4.604, 6.564], [9.366, 0.88, 5.152], [10.32, 2.993, 7.215], [6.289, 3.792, 7.151], [9.983, 6.081, 9.856], [9.442, 5.212, 6.221], [5.462, 4.772, 8.933], [8.691, 3.961, 8.647], [6.968, 6.949, 8.498]], "Si": [[8.57, 12.721, 1.263], [2.258, 5.719, 10.367], [11.271, 3.101, 10.09], [7.195, 8.462, 1.52], [2.431, 10.467, 7.116], [7.967, 1.075, 7.982], [6.759, 0.864, 11.629], [0.139, 6.559, 10.909], [4.403, 6.7, 3.284], [9.235, 11.419, 10.483], [12.622, 7.786, 6.749], [5.329, 0.569, 3.0], [2.954, 2.747, 2.576], [0.322, 5.084, 3.876], [0.155, 10.705, 9.677], [10.606, 12.064, 2.152], [12.533, 1.998, 1.093], [5.767, 3.792, 10.016], [4.092, 0.937, 8.726], [1.793, 4.252, 8.551], [2.959, 6.646, 1.442], [5.568, 10.321, 9.463], [3.625, 5.508, 12.257], [7.039, 4.919, 11.583], [2.493, 11.47, 1.899], [5.733, 5.131, 4.507], [9.027, 6.975, 1.477], [10.756, 2.15, 12.189], [3.643, 11.446, 8.828], [11.795, 11.711, 0.159], [9.565, 2.755, 8.472], [11.546, 1.185, 3.047], [2.48, 1.948, 10.151], [0.479, 7.315, 4.577], [2.592, 0.429, 11.897], [1.654, 3.239, 0.697], [10.404, 5.274, 0.774], [2.743, 9.216, 11.626], [11.33, 9.558, 12.555], [5.021, 8.884, 11.237], [0.951, 12.781, 0.616], [2.958, 0.496, 3.47], [5.586, 6.7, 11.92], [12.256, 9.008, 3.304], [9.786, 2.027, 4.298], [4.852, 11.407, 1.787], [12.739, 8.462, 1.114], [3.138, 10.019, 4.943], [5.184, 2.539, 1.746], [12.448, 6.32, 0.375], [7.61, 7.753, 7.416], [10.348, 10.296, 3.712], [0.483, 2.393, 8.985], [5.197, 10.375, 3.919], [1.139, 5.237, 1.708], [9.217, 8.929, 0.345], [2.813, 7.728, 4.681], [0.37, 11.484, 7.457], [10.892, 0.071, 11.201], [3.324, 6.968, 6.816], [8.655, 11.67, 8.229], [2.081, 1.48, 5.476], [10.932, 9.812, 10.323], [5.145, 3.616, 6.213], [2.235, 11.291, 10.711], [0.386, 0.981, 7.061], [12.107, 5.683, 7.569], [7.643, 11.591, 12.231], [3.921, 3.355, 11.395], [6.048, 10.053, 0.197], [3.119, 4.649, 6.641], [7.047, 10.02, 7.689], [6.174, 8.291, 3.583], [11.312, 5.422, 9.722], [7.14, 6.92, 5.251], [1.775, 8.34, 7.885], [4.66, 1.466, 12.576], [2.077, 3.711, 4.682], [7.103, 3.711, 0.838], [8.478, 1.96, 0.1], [6.241, 1.562, 9.467], [4.219, 1.465, 6.454], [2.186, 8.999, 1.078], [1.096, 8.538, 10.078], [9.267, 6.016, 4.97]]}}, "run_times": ["melt and quenches on learned NEPs in LAMMPS, and an anneal on PET-MAD-S 1.6, 6 runs (129 to 130 atoms): 7,398 to 7,443 s each on 4 vCPUs (AMD EPYC).", "r²SCAN+rVV10 relaxation in VASP, 6 runs (129 to 130 atoms): 359 to 865 s each on 16 vCPUs (AMD EPYC).", "r²SCAN response to a field in VASP, with no result, 3 runs: 74 to 80 s each on 16 vCPUs (AMD EPYC).", "r²SCAN+rVV10 elastic constants in VASP, 6 runs (129 to 130 atoms): 526 to 1,312 s each on 16 vCPUs (AMD EPYC, Intel Xeon).", "HSE06 levels in VASP, 4 runs (129 to 130 atoms): 65 to 502 s each on 16 vCPUs (AMD EPYC, Intel Xeon).", "r²SCAN optical spectrum in VASP, 4 runs (129 to 130 atoms): 290 to 882 s each on 16 vCPUs (AMD EPYC).", "r²SCAN response to a field in VASP (130 atoms): 1,508 s on 16 vCPUs (AMD EPYC).", "r²SCAN+rVV10 force constants in VASP (130 atoms): 633 s on 16 vCPUs (AMD EPYC)."]}